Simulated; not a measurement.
{"formula": "In3GaO6", "space_group": "R-3", "property": "point defect", "of": {"defect": "O vacancy", "site": ["O", "18f", 0.0241, 0.2036, 0.4026]}, "method": {"name": "HSE06 supercell at one k-point, with the atoms held where r²SCAN left them after a search in PBEsol, and corrected for its size", "program": "VASP 6.6.1, with our DFT code for the band gap and the permittivities, and pydefect 0.10.1 for the correction", "known_error": "Seven anion vacancies' levels were 0.5 eV from measured ones on average."}, "notes": ["The remaining notes are on the crystal's structure and ground state.", "The gap of an oxide of Zn, Cd, In or tetravalent Sn in r²SCAN is often half the real one."], "caution": "Some of these results are doubtful; see the notes after them.", "structure": {"cell": {"a": 8.94, "c": 10.578}, "sites": [["In", "18f", 0.0426, 0.2667, 0.2067], ["Ga", "3a", 0, 0, 0], ["Ga", "3b", 0, 0, 0.5], ["O", "18f", 0.0241, 0.2036, 0.4026], ["O", "18f", 0.0268, 0.185, 0.883]], "relaxed_in": "r²SCAN", "starting_structure": "a calculated one from the Alexandria database"}, "values": {"host_band_gap_eV": 3.0, "stable_charges": [2, 1, 0], "further_charges_may_be_stable": true, "transition_levels": [{"charges": "+2/+1", "above_valence_band_eV": 2.79, "below_conduction_band_eV": 0.2}, {"charges": "+1/0", "above_valence_band_eV": 2.82, "below_conduction_band_eV": 0.18}]}, "ground_state": {"method": "r²SCAN", "program": "our DFT code", "energy_above_hull_meV_per_atom": 20, "magnetic_order": "none"}, "notes_on_the_results": {"notes": ["Charges from +2 to 0 were calculated, in a supercell of 80 atoms whose images lie 10.6 Å apart. There, at one mean-value k-point, away from Γ, VASP relaxed eight defect structures with PBEsol, and then, with r²SCAN, the best at each charge that the defect held. A relaxation stops, often at its first step in the second functional, once it is predicted to gain under 4 meV more in the first or 8 meV in the second, and that gain is counted. One that runs out of steps may have up to 50 meV left. The size correction (after Kumagai and Oba) uses a static permittivity of 10.4 to 11.8 by axis. Of two sites it is on the one that is lowest at a charge of +2, by 0.11 eV in PBEsol. Its other charges were started only there, and on another site its levels may differ.", "VASP then ran HSE06 on three of the defect's structures and on the perfect cell, with the atoms held. Those are the states that were stable in r²SCAN or might become so, and the hybrid hasn't tested any other charge. The valence-band top is the perfect cell's highest level, moved by r²SCAN's step from its k-point to the true top, and the gap of 3.0 eV is HSE06's by our DFT code.", "As the Fermi level rises through the gap, the defect's charge goes from +2 to +1, then 0. (+2/+1) lies 2.79 eV above the valence-band top and 0.20 eV below the conduction-band bottom. (+1/0) lies 2.82 eV above the valence-band top and 0.18 eV below the conduction-band bottom. No negative state was found to be stable in the gap.", "Counting from the valence-band top, the study from r²SCAN's energies, in the same gap, has (+2/+1) at 2.70 eV; (+1/0) at 2.76 eV.", "At a charge of +2, its nearest Ga (at first 2.01 Å away) moves about 0.25 Å outwards, and its 3 nearest In (at first 2.13 to 2.25 Å away) move about 0.2 Å outwards. At a charge of +1, with one unpaired electron, its nearest Ga (at first 2.01 Å away) moves about 0.2 Å outwards, and its 3 nearest In (at first 2.13 to 2.25 Å away) move about 0.1 Å outwards. At a charge of 0, its nearest Ga (at first 2.01 Å away) moves about 0.15 Å outwards, and its 3 nearest In (at first 2.13 to 2.25 Å away) move by up to 0.1 Å outwards and 0.3 Å inwards.", "No run was made at a negative charge, since the search stops where PBEsol shows no level of the defect's own for more electrons, so such a state isn't ruled out.", "The charge +1 is stable by only 0.01 eV, which is within this method's error, so it may not be stable at all. HSE06 often makes so wide a gap too narrow, by a few tenths of an eV or, in the widest, by over 2 eV, so levels may lie further from one edge or both than is given, and one just inside the true gap may be missed."]}, "run_times": {"this_property": ["Our DFT code, r²SCAN single point (20 atoms, 54 k-points): 14 s on 4 vCPUs (Intel Xeon).", "Our DFT code, HSE06 single point with band energies (20 atoms, 54 k-points, bands at 2 k-points): 84 s on 16 vCPUs (AMD EPYC).", "Our DFT code, r²SCAN single point with band energies (20 atoms, 81 k-points, bands at 4 k-points): 14 s on 4 vCPUs (AMD EPYC).", "Our DFT code, r²SCAN DFPT Γ-point phonons, permittivity and Born charges with their ground state (20 atoms, 54 k-points, further k-points of its own for the field's response): 79 s on 16 vCPUs (AMD EPYC).", "pydefect, finite-size charge corrections, 9 runs: 2 to 3 s each on 4 vCPUs (AMD EPYC), summing to 23 s.", "Its runs, timed or not, include those on the perfect crystal, and the semilocal search for the defect's structures."]}}